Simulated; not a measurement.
{"formula": "Zn3(PO4)2", "space_group": "C2/c", "property": "lattice thermal conductivity", "of": {"temperature_K": 600}, "method": {"name": "the phonons' Boltzmann equation with three-phonon, four-phonon and isotope scattering, and wave-like tunnelling between branches, on forces from r²SCAN", "program": "The DFT code, phono3py 4.13 and FourPhonon 1.3, with our own scripts for the force constants", "known_error": "In our test of r²SCAN near 300 K on 7 crystals with such strongly damped phonons, it was typically a factor of 1.4 from the measured value, and mostly too low."}, "notes": ["The conductivity is a mean over directions, for the perfect lattice as it is at 0 K, whether or not that survives to this temperature.", "The force constants were fitted to the forces in 70 randomly displaced supercells, with Born charges found by perturbation theory with r²SCAN.", "The strongest bonds set the cubic forces' share, which says little of a loosely held atom.", "The carriers' medians are weighted by the heat that each mode carries, and that of the free path needn't be the product of the other two. These medians follow whichever modes still carry the heat, so more scattering can raise them.", "Branches are counted from the lowest at each wavevector.", "The phonons' mesh has 210 wavevectors, and a listed mode's share of the heat is that of all its equivalent wavevectors together. The modes nearest Γ also stand for the longer waves that the mesh misses, so their shares, and those of the lowest frequencies, depend on the mesh. The four-phonon rates are sampled at random, so the lifetime and share of a mode that is scattered mostly that way can be far off.", "Tunnelling between branches is in the conductivity, and is left out of the shares of the heat and of the medians.", "The grains' walls are taken to scatter every phonon. The values by axis within one grain have the bulk crystal's tunnelling.", "An element's sites are numbered in the order in which the structure lists them.", "Wavevectors q are in the reciprocal axes of the conventional cell.", "The remaining notes are on the crystal's structure and ground state.", "The gap in r²SCAN is typically 20 to 30% too narrow, by our tests."], "caution": "Some of these results are doubtful; see the notes after them.", "structure": {"cell": {"a": 8.192, "b": 5.647, "c": 14.971, "beta": 105.07}, "sites": [["Zn", "4e", 0, 0.2479, 0.25], ["Zn", "8f", 0.2323, 0.4456, 0.9323], ["P", "8f", 0.1597, 0.4296, 0.6286], ["O", "8f", 0.0074, 0.4702, 0.3542], ["O", "8f", 0.1191, 0.1942, 0.5779], ["O", "8f", 0.209, 0.0813, 0.2789], ["O", "8f", 0.2173, 0.3931, 0.0629]], "relaxed_in": "r²SCAN", "starting_structure": "a measured one from the Crystallography Open Database"}, "values": {"conductivity_W_per_m_K": 1.3, "conductivity_by_axis_W_per_m_K": {"a": 1.4, "b": 1.3, "c": 1.1}, "principal_conductivities_W_per_m_K": [1.0, 1.3, 1.4], "isotopically_pure_conductivity_W_per_m_K": 1.3, "conductivity_in_100_nm_grains_W_per_m_K": 1.2, "conductivity_by_axis_within_one_100_nm_grain_W_per_m_K": {"a": 1.3, "b": 1.3, "c": 0.99}, "frequency_below_which_heat_is_carried_in_100_nm_grains_cm-1": {"50%": 52, "90%": 194}, "percent_of_heat_by_the_lowest_three_branches_in_100_nm_grains": 54, "lattice_thermal_diffusivity_mm2_per_s": 0.44, "isochoric_heat_capacity_MJ_per_m3_K": 2.81, "heat_carriers": {"median_free_path_nm": 6.4, "median_speed_km_per_s": 2.1, "median_lifetime_ps": 2.8, "percent_of_heat_capacity_that_carries_half_the_heat": 0.84}, "frequency_below_which_heat_is_carried_cm-1": {"50%": 48, "90%": 175}, "percent_of_heat_by_frequency_cm-1": {"0 to 50": 53, "50 to 100": 31, "100 to 150": 5, "150 to 200": 3, "200 to 250": 2, "250 to 300": 1, "300 to 350": 0, "350 to 400": 0, "400 to 450": 0, "over 450": 5}, "percent_of_heat_by_branch": {"1": 16, "2": 26, "3": 17, "4": 8, "5": 8, "6": 5, "7 to 78": 20}, "modes_that_carry_the_most_heat": [{"branch": 3, "at": "q = (0, 0, 1/3)", "equivalent_wavevectors": 2, "frequency_cm-1": 24, "speed_km_per_s": 3.0, "lifetime_ps": 20, "percent_of_heat": 5.1}, {"branch": 2, "at": "q = (1/5, 0, 0)", "equivalent_wavevectors": 2, "frequency_cm-1": 20, "speed_km_per_s": 2.6, "lifetime_ps": 24, "percent_of_heat": 4.7}, {"branch": 1, "at": "q = (0, 0, 1/3)", "equivalent_wavevectors": 2, "frequency_cm-1": 18, "speed_km_per_s": 2.3, "lifetime_ps": 27, "percent_of_heat": 3.9}, {"branch": 2, "at": "q = (0, 1/7, 1/3)", "equivalent_wavevectors": 4, "frequency_cm-1": 27, "speed_km_per_s": 2.5, "lifetime_ps": 9.1, "percent_of_heat": 3.0}, {"branch": 2, "at": "q = (0, 1/7, 0)", "equivalent_wavevectors": 2, "frequency_cm-1": 27, "speed_km_per_s": 3.1, "lifetime_ps": 9.3, "percent_of_heat": 2.8}, {"branch": 2, "at": "q = (1/5, 1/7, 0)", "equivalent_wavevectors": 4, "frequency_cm-1": 32, "speed_km_per_s": 2.6, "lifetime_ps": 7.9, "percent_of_heat": 2.7}, {"branch": 3, "at": "q = (1/5, 0, 0)", "equivalent_wavevectors": 2, "frequency_cm-1": 39, "speed_km_per_s": 4.2, "lifetime_ps": 4.0, "percent_of_heat": 2.1}, {"branch": 5, "at": "q = (0, 1/7, 1/3)", "equivalent_wavevectors": 4, "frequency_cm-1": 52, "speed_km_per_s": 3.8, "lifetime_ps": 2.5, "percent_of_heat": 1.9}], "heat_capacity_weighted_anharmonic_linewidth_percent_of_frequency": 6.7, "that_linewidth_without_four_phonon_scattering_percent": 4.2, "cubic_forces_at_classical_thermal_displacements_percent_of_harmonic": 21, "four_phonon_percent_of_heat_carrying_phonons_scattering": 41, "tunnelling_percent_of_conductivity": 40}, "ground_state": {"method": "r²SCAN", "program": "dft", "energy_above_hull_meV_per_atom": 0, "magnetic_order": "none"}, "notes_on_the_results": {"notes": ["The direction of the lowest principal value lies 16° from the normal to a and b.", "The conductivity would be 49% higher without four-phonon scattering, and unchanged in the relaxation-time approximation.", "Our own correction for the longest sound waves, which phono3py's mesh samples poorly, gives 10% of the conductivity.", "Tunnelling isn't calculated again for the mean values without four-phonon scattering, with one isotope of each element and in grains, but is held at 0.50 W/(m K).", "By the fitted force constants, the lowest optical mode at Γ is 39 cm⁻¹, moving the atoms mostly along a, with 58% of its kinetic energy on Zn (38% on Zn2 and 20% on Zn1), 29% on O (12% on O3) and 12% on P; and the lowest mode of the waves that double the cell, at q = (0, 0, 1/2), is 26 cm⁻¹, moving the atoms mostly along a, with 55% of its kinetic energy on Zn (35% on Zn2 and 20% on Zn1), 31% on O and 15% on P. Under 40 cm⁻¹ the fit can be off by tens of cm⁻¹, and can hide a weak instability.", "At 600 K its phonons are strongly damped. Heat then also shifts their frequencies, which is left out, and can change the value by a third or more.", "A separate calculation of its harmonic spectrum, by frozen waves, found no imaginary mode at its own wavevectors."]}, "run_times": {"this_property": ["Drawing of randomly displaced supercells: 2 s on 4 vCPUs (AMD EPYC).", "r²SCAN single point, 64 runs: from 8 s (130 atoms, 2 k-points) to 58 s (130 atoms, 2×2×2 k-mesh) on 16 vCPUs, summing to 19 min.", "r²SCAN single point, 10 runs (78 atoms, 3 k-points): 16 to 20 s each on 4 vCPUs (AMD EPYC), summing to 3.0 min.", "r²SCAN DFPT permittivity and Born charges with their ground state (26 atoms, 32 k-points, further k-points of its own for the field's response): 22 s on 16 vCPUs (AMD EPYC).", "phono3py and FourPhonon, phonon Boltzmann transport with three-phonon scattering and randomly sampled four-phonon processes, after a fit of force constants to given forces (26 atoms, 210 three-phonon q-points): 7.8 min on 16 vCPUs (AMD EPYC).", "Together these used 7.4 vCPU-hours."]}}